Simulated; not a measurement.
{"material": "amorphous B₅₆Al₁₈Mg₁₈Si₈ oxide", "nominal_atomic_percent": {"Al": 7.35, "B": 22.86, "Mg": 7.35, "O": 59.18, "Si": 3.27}, "how_its_cells_were_made": "The learned potential PET-MAD-S 1.6 cooled 6 melts of about 99 atoms (starting temperature 2800 to 3400 K) at 78 to 94 K/ps, with its pressure corrected to DFT's, to 45% of their starting temperature, and then to 300 K in a few ps. VASP, in r²SCAN+rVV10 without spin, then relaxed each glass's atoms and volume at 0 K. Springs kept the hot anions from pairing. So fast a quench leaves more disorder than a real glass has, and the composition may really crystallise or unmix.", "cell": "Number 5 of 6. One cell's values scatter about the glass's.", "atoms_in_the_cell": {"Al": 7, "B": 23, "Mg": 8, "O": 59, "Si": 3}, "structure": {"method": "A learned potential's quench, last relaxed in r²SCAN+rVV10 by our DFT code.", "cubic_cell_side_angstrom": 10.527, "positions_angstrom": {"Al": [[10.37, 0.13, 5.26], [7.29, 6.55, 0.04], [4.47, 0.98, 8.62], [0.34, 9.61, 8.75], [5.93, 6.71, 4.1], [8.87, 9.18, 0.9], [1.39, 2.14, 4.33]], "B": [[1.67, 1.56, 9.0], [5.49, 3.62, 8.37], [0.29, 3.25, 7.78], [2.18, 7.68, 9.6], [4.99, 2.0, 6.24], [9.04, 9.34, 6.65], [4.16, 5.62, 1.87], [10.37, 5.44, 6.52], [0.29, 0.4, 1.27], [7.73, 3.68, 0.46], [4.95, 6.97, 6.1], [1.46, 8.88, 3.73], [6.97, 0.38, 10.02], [8.12, 7.69, 2.52], [0.84, 6.73, 4.72], [4.15, 9.15, 7.06], [6.95, 1.61, 5.0], [4.61, 7.93, 10.25], [2.86, 0.51, 6.05], [4.75, 10.41, 0.58], [8.65, 8.01, 8.64], [6.25, 3.69, 5.18], [3.87, 4.27, 10.39]], "Mg": [[7.47, 5.99, 7.34], [3.77, 8.37, 4.32], [6.25, 4.28, 2.24], [8.83, 2.08, 2.76], [7.16, 9.71, 4.11], [7.78, 2.75, 7.97], [8.51, 5.25, 4.38], [9.45, 1.78, 9.8]], "O": [[9.68, 2.55, 7.74], [9.31, 4.0, 3.13], [1.79, 7.62, 4.21], [4.41, 7.82, 7.04], [3.3, 9.69, 6.01], [5.77, 7.28, 10.3], [8.37, 9.0, 2.73], [3.68, 1.49, 6.54], [2.59, 9.44, 3.07], [0.36, 9.47, 4.09], [5.52, 0.64, 10.14], [0.63, 4.94, 1.48], [5.88, 1.03, 5.67], [5.21, 6.04, 2.56], [0.03, 6.08, 3.8], [8.4, 8.33, 7.32], [0.52, 4.5, 7.22], [10.29, 9.8, 7.04], [9.03, 5.45, 6.27], [4.45, 4.43, 1.13], [8.62, 9.93, 5.52], [1.57, 0.88, 5.78], [4.69, 9.93, 7.98], [8.36, 7.4, 1.15], [4.24, 0.56, 1.65], [10.26, 1.56, 4.25], [7.68, 1.0, 9.06], [2.92, 1.19, 9.31], [1.76, 8.67, 8.8], [7.36, 2.87, 5.55], [8.42, 3.42, 9.87], [1.28, 6.9, 10.31], [2.57, 4.6, 10.25], [9.39, 8.82, 9.45], [1.38, 3.81, 3.84], [7.43, 10.03, 0.4], [8.12, 6.82, 9.03], [3.51, 7.33, 9.72], [5.02, 3.27, 5.58], [7.19, 4.97, 0.65], [4.6, 3.81, 9.37], [6.49, 4.39, 7.95], [4.26, 6.58, 5.0], [2.87, 1.48, 3.66], [7.39, 2.84, 1.5], [5.46, 2.29, 7.82], [6.52, 4.68, 4.28], [0.03, 9.61, 1.07], [7.42, 1.14, 3.87], [4.42, 9.14, 0.38], [5.67, 8.5, 3.99], [0.58, 0.72, 9.28], [0.67, 6.49, 6.03], [9.82, 1.34, 1.19], [2.94, 6.19, 1.77], [1.43, 2.77, 8.42], [1.59, 0.83, 1.5], [6.29, 6.69, 6.03], [7.68, 6.77, 3.42]], "Si": [[1.81, 5.67, 0.69], [0.26, 4.61, 3.03], [2.83, 0.46, 2.44]]}}, "density": {"method": "The volume that VASP's r²SCAN+rVV10 gave after the learned potential's quench.", "known_error": "It was 4% from the measured density (root mean square) in 45 oxide glasses and dense films.", "g_per_cm3": 2.36}, "thermal_conductivity": {"method": "Calculated by the harmonic theory of Allen and Feldman, in r²SCAN+rVV10 without spin, by our plane-wave PAW DFT code. That relaxed the cell's atoms again at its volume, to 0.003 eV/Å, and found its force constants by perturbation theory, at 500 eV and Γ. They were interpolated to 4×4×4 wavevectors, with the long-ranged forces of the Born charges. A mode's diffusivity sums its couplings to the others by the heat flux, and we gave that sum's delta function a Gaussian's standard deviation of 1.7 meV, which is four spacings of the lower half of the modes. The modes have Bose–Einstein statistics, and the structure is frozen at every temperature. Anharmonicity, the long free paths of sound waves, any electrons' heat and a film's interfaces are left out.", "known_error": "It usually reads low, and it failed its check on films. For about 55 bulk oxide glasses at room temperature, it gave a median 0.8 of the measured value, and 0.65 to 1.1 for eight in ten. About a quarter of those were measured as diffusivities, which we multiplied by our own heat capacities. For 19 oxide and nitride films the median was 0.8 too, but that range was 0.5 to 1.6, and it predicted the changes between one laboratory's films no better than assuming none. In–Zn and In–Ga–Zn oxides read 0.45 to 0.75, and no oxide of Hf or Zr could be checked. Other temperatures are nearly unchecked, and the cold values can be much lower still, as Si₃N₄'s was at 100 K.", "at_300_k_w_per_m_k": 0.766, "along_x_y_and_z_at_300_k_w_per_m_k": [0.785, 0.729, 0.784], "by_temperature_w_per_m_k": {"100 K": 0.389, "150 K": 0.536, "200 K": 0.639, "250 K": 0.712, "300 K": 0.766, "400 K": 0.842, "500 K": 0.891, "600 K": 0.925}}, "dielectric_response": {"method": "Perturbation theory in r²SCAN+rVV10 by our DFT code, on a shifted 2×2×2 mesh, with the ions' part from the harmonic modes at Γ. One soft mode can dominate that part in a cell.", "known_error": "These weren't themselves checked against measurements. In 356 oxide cells both constants were a median 2% above those of a method in VASP, whose static constant erred by about 25% against measured oxides. That one was 1.6 to 1.8 times too high for five of nine films with much La or Zr, and only 0.4 to 0.6 of the four highest measured constants, those of Nb₂O₅, SrTa₂O₆, LaLuO₃ and a bismuth borate.", "electronic_dielectric_constant": 2.39, "static_dielectric_constant": 5.52, "mean_born_charges_e": {"Al": 2.76, "B": 2.15, "Mg": 2.02, "O": -1.6, "Si": 3.16}}, "run_times": ["r²SCAN+rVV10 relaxation, perturbation theory with a field and Allen–Feldman sums in our DFT code (100 atoms): 339 s on 16 vCPUs (AMD EPYC)."]}